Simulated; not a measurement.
{"formula": "Ba4Au3Br", "space_group": "Cmmm", "property": "Bader charges", "method": {"name": "r²SCAN, with Bader's analysis of the density", "program": "our DFT code", "known_error": "In our tests on over 100 crystals, our DFT code's and VASP's mean charges of an element differed by 0.01 e in the median, and by about 0.3 e at most, in perchlorates, where our DFT code's match a calculation with all the electrons."}, "notes": ["Sites are numbered by element in the order of the structure's list, and are given only where an element's atoms differ by 0.05 e or more.", "A Bader charge is not an oxidation state: in a salt it's usually smaller, and in an alloy it also counts how the atoms share the space.", "Our own script averages the atoms' charges, and gives any maximum of the density on a bond between two like atoms of a non-metal or metalloid to those atoms.", "Electrons between the atoms, as in an electride, count as an atom's unless the density has a maximum there.", "The values leave out spin–orbit coupling."], "structure": {"cell": {"a": 9.61, "b": 13.455, "c": 4.68}, "sites": [["Ba", "4g", 0.2632, 0, 0], ["Ba", "4j", 0, 0.2578, 0.5], ["Au", "2c", 0.5, 0, 0.5], ["Au", "4e", 0.25, 0.25, 0], ["Br", "2d", 0, 0, 0.5]], "relaxed_in": "r²SCAN", "starting_structure": "a calculated one from the Alexandria database"}, "values": {"mean_charges_e": {"Ba": 1.28, "Au": -1.4, "Br": -0.91}, "charges_of_unlike_sites_e": {"Au1": -1.48, "Au2": -1.36}, "mean_basin_volumes_Å3": {"Ba": 30.6, "Au": 46.1, "Br": 41.9}}, "ground_state": {"method": "r²SCAN", "program": "our DFT code", "energy_above_hull_meV_per_atom": 14, "magnetic_order": "none"}, "run_times": {"this_property": ["Our DFT code, r²SCAN single point with Bader charges (8 atoms, 300 k-points): 39 s on 4 vCPUs (Intel Xeon)."]}}